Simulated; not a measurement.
{"formula": "FeGaIrO6", "space_group": "P-31c", "property": "orbital make-up of the electronic states", "method": {"name": "r²SCAN+U (U = 2.5 eV on Fe), with Löwdin's projections of the states", "program": "our DFT code", "known_error": "In our tests on eleven compounds of Cr to Ni, VASP's U, which acts on other orbitals than our DFT code's, gave the d states 1 to 9 points more of the valence edge, in one made the lowest empty state another band's, and moved the d states' centre up by up to 0.4 eV and the anion's p down by up to 0.6 in the five where those were compared, while another choice of orbitals often changes a share by 10 to 60% of itself."}, "notes": ["Our DFT code projects the states on free atoms' orbitals, made orthogonal by Löwdin's method, and our own script averages over energy, so counts and shares are approximate.", "A shell's centre is the mean energy of the middle 80% of its filled states, over all its element's atoms, and its marks are the means around their 10% and 90% points. Its count includes its share of the bonds, so a formally empty shell has one too.", "What a shell has below the lowest energy that is counted, as in the 2s bands of N, O and F, is left out, so its count can be short.", "Energies are from the valence-band top, and states are counted down to −12 eV, or −17 for Ga 4s. A shell may have gaps between its marks, so its centre is a mean and needn't be a level. Weight in a distant band can pull a mark far out, and the centre too.", "The U lowers the filled states of the shell that it acts on and raises the empty ones, so these figures depend on its size.", "The shares of the highest filled and the lowest empty state are means over any states that are degenerate with them. Those within 0.3 eV can differ, since a flatter band nearby can outweigh that state.", "The rest of the states lies in shells that aren't named, such as most elements' outer s, or in no orbital, as between the atoms. Most metals' empty p shells aren't projected on, so their neighbours' counts and shares take in part of that weight.", "These states are calculated without spin–orbit coupling, which would split Ir 5d, and could mix or swap the make-up of the band edges.", "The remaining notes are on the crystal's structure and ground state.", "A non-collinear magnetic order, of which none was calculated, may be lower.", "The ground state's band edges weren't searched for again with spin–orbit coupling, so its gap with that may be too wide. The ground state's two gaps alone don't show whether spin–orbit coupling has inverted the bands.", "With spin–orbit coupling a gap in r²SCAN+U is usually too narrow, unless the bands are inverted, so it needn't be nearer the real one than the gap without.", "The magnetic orders were compared without spin–orbit coupling, which is strong on Ir, and can change which is lowest.", "r²SCAN+U can choose the wrong magnetic order, or give one to a crystal that really has none."], "caution": "The crystal's structure or ground state is in some doubt; see the notes after the results.", "values": {"filled_shells": {"Fe 3d": {"electrons_per_atom": 5.6, "centre_eV": -6.38, "lower_mark_eV": -7.9, "upper_mark_eV": -2.5}, "Ga 4s": {"electrons_per_atom": 0.5, "centre_eV": -6.25, "lower_mark_eV": -8.1, "upper_mark_eV": -2.6}, "Ga 4p": {"electrons_per_atom": 0.6, "centre_eV": -4.87, "lower_mark_eV": -7.4, "upper_mark_eV": -2.1}, "Ir 5d": {"electrons_per_atom": 6.1, "centre_eV": -4.92, "lower_mark_eV": -7.6, "upper_mark_eV": -0.7}, "O 2p": {"electrons_per_atom": 4.9, "centre_eV": -3.46, "lower_mark_eV": -7.0, "upper_mark_eV": -1.0}}, "shares_within_0.3_eV_of_the_valence_band_top_percent": {"O 2p": 65, "Ir 5d": 30, "Fe 3d": 3, "the rest": 2}, "shares_within_0.3_eV_of_the_conduction_band_bottom_percent": {"Ir 5d": 47, "O 2p": 44, "Fe 3d": 5, "Ga 4s": 1, "Ga 4p": 1, "the rest": 3}, "shares_of_the_highest_filled_state_percent": {"O 2p": 69, "Ir 5d": 27, "Fe 3d": 2, "the rest": 2}, "shares_of_the_lowest_empty_state_percent": {"Ir 5d": 48, "O 2p": 43, "Fe 3d": 5, "Ga 4s": 2, "the rest": 2}}, "structure": {"cell": {"a": 4.989, "c": 8.651}, "sites": [["Fe", "2b", 0, 0, 0], ["Ga", "2c", "1/3", "2/3", 0.25], ["Ir", "2d", "2/3", "1/3", 0.25], ["O", "12i", 0.0059, 0.3459, 0.6292]], "relaxed_in": "r²SCAN+U (U = 2.5 eV on Fe)", "starting_structure": "a calculated one from the Alexandria database"}, "ground_state": {"method": "r²SCAN+U", "program": "our DFT code", "energy_above_hull_meV_per_atom": 88, "magnetic_order": "antiferromagnetic"}, "notes_on_the_results": {"notes": ["The remaining notes are on the crystal's structure and ground state.", "In its magnetic order, a distortion strains the crystal by up to 0.3% and shifts atoms by up to 0.02 Å, which is averaged out in the structure that is given.", "The electrons with a U may settle in several states, and this is the lowest that a search found in this cell.", "The crystal has moments on Ir, which has no U, and in our tests on such compounds so narrow a gap in r²SCAN+U was typically a seventh of HSE06's."]}, "run_times": {"this_property": ["Our DFT code, r²SCAN+U single point with density of states (36 atoms, 96 k-points, 539-point k-mesh for the density of states, spin-polarised): 5.0 min on 16 vCPUs (AMD EPYC)."]}}